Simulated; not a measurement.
{"formula": "AgAu8Zn6", "space_group": "R-3", "property": "relaxed structure and formation energy", "method": {"name": "r²SCAN", "program": "dft", "known_error": "On alloys and other crystals with few anions or none in our tests, it missed measured formation enthalpies by 0.05 eV per atom and volumes by 1.5% on average. Its competing phases and elements may have used any of our builds. Put on one zero, their energies agreed within 0.13 meV per atom in nine of ten, but about one magnetic run in fifty ended in another state."}, "notes": ["The values with spin–orbit coupling rest on a further run, with no atom moved. All the others leave it out.", "The hull is built from a list of measured and predicted phases of these elements, in the same method. Most of those were relaxed by a learned potential and then loosely by DFT, which in a few left the potential's cell as it was.", "In our tests the cohesive energies of 22 transition metals missed by 0.4 eV per atom on average, and a compound carries its elements' errors in proportion.", "The states at the Fermi level are averaged over about 0.1 eV.", "A label such as Au1 counts that element's sites, in the structure's order.", "The formation energy is relative to fcc Ag, fcc Au and hcp Zn.", "Our list of phases has no other structure of this formula, so none was compared."], "values": {"formation_energy_eV_per_atom": -0.151, "energy_above_hull_meV_per_atom": 52, "cohesive_energy_eV_per_atom": 2.76, "band_gap_eV": 0.0, "states_at_fermi_level_per_eV_per_atom": 0.27, "unenhanced_sommerfeld_coefficient_mJ_per_K2_per_mol_of_atoms": 0.64, "density_g_per_cm3": 13.32, "volume_Å3_per_atom": 17.26, "magnetic_order": "none", "formation_energy_with_spin_orbit_eV_per_atom": -0.155, "band_gap_with_spin_orbit_eV": 0.0, "states_at_fermi_level_with_spin_orbit_per_eV_per_atom": 0.27, "dimensions_of_bonding": 3, "is_polar": false, "nearest_neighbours_Å": {"Au–Zn": 2.59, "Ag–Zn": 2.8}, "neighbours": {"Ag": "6 Zn at 2.80 Å and 6 Au at 2.94 Å", "Au1": "6 Zn (3 at 2.63 and 3 at 2.72 Å) and 3 Au at 2.83 Å", "Au2": "5 Zn at 2.59 to 2.85 Å, 4 Au (2 at 2.83 and 2 at 3.03 Å) and 1 Ag at 2.94 Å", "Zn": "7 Au at 2.59 to 2.85 Å, 1 Zn at 2.72 Å and 1 Ag at 2.80 Å"}, "lowest_mixture_of_other_formulas": [{"formula": "AuZn", "space_group": "P2_13", "share_of_atoms": 0.467, "formation_energy_eV_per_atom": -0.232, "structure_is_by_analogy": true}, {"formula": "Au5Zn3", "space_group": "Ibam", "share_of_atoms": 0.267, "formation_energy_eV_per_atom": -0.192, "structure_is_from": "the Materials Project"}, {"formula": "AgAu2Zn", "space_group": "P4/mmm", "share_of_atoms": 0.267, "formation_energy_eV_per_atom": -0.162, "structure_is_by_analogy": true}], "energy_above_that_mixture_meV_per_atom": 52}, "structure": {"cell": {"a": 7.512, "c": 15.891}, "sites": [["Ag", "3a", 0, 0, 0], ["Au", "6c", 0, 0, 0.3824], ["Au", "18f", 0.0059, 0.3036, 0.118], ["Zn", "18f", 0.0055, 0.2984, 0.2834]], "relaxed_in": "r²SCAN", "before_relaxation": {"source": "a calculated one from the Alexandria database", "space_group": "R-3", "cell": {"a": 7.643, "c": 15.957}, "sites": [["Ag", "3a", 0, 0, 0], ["Au", "6c", 0, 0, 0.3852], ["Au", "18f", 0.0063, 0.303, 0.1182], ["Zn", "18f", 0.0059, 0.2977, 0.2839]]}}, "notes_on_the_results": {"notes": ["DFT reaches this structure both by itself and after a learned potential has taken the relaxation's first steps. No distortion of lower symmetry was looked for, except any that an order of spins or orbitals brings, so the crystal may be unstable against one.", "The AuZn in the mixture lies 10 meV per atom below a measured form, which is in space group Pm-3m (COD 1510322).", "No lower state came from starting with parallel spins."]}, "run_times": {"relaxation_and_ground_state": ["The learned potential PET-MAD, first guess at the structure, which DFT may not use (15 atoms): 13 s on 4 vCPUs (AMD EPYC).", "r²SCAN single point, 3 runs (15 atoms): from 24 s (50 k-points, spin-polarised) to 27 s (5×5×5 k-mesh, light settings) on 4 vCPUs (Intel Xeon), summing to 77 s.", "r²SCAN single point, 3 runs (15 atoms): from 9 s (5×5×5 k-mesh, spin-polarised, light settings) to 26 s (400 k-points) on 16 vCPUs (Intel Xeon), summing to 46 s.", "r²SCAN relaxation, 2 runs (15 atoms, 5 steps): 13 s (4×4×4 k-mesh) and 22 s (162 k-points) on 16 vCPUs (Intel Xeon).", "r²SCAN single point with band energies (15 atoms, 162 k-points, bands at 172 k-points): 58 s on 16 vCPUs (Intel Xeon).", "r²SCAN single point with density of states (15 atoms, 80 k-points, 640-point k-mesh for the density of states): 21 s on 16 vCPUs (Intel Xeon).", "r²SCAN+SOC single point with density of states (15 atoms, 80 k-points, 640-point k-mesh for the density of states): 62 s on 16 vCPUs (Intel Xeon).", "Together these used 65 vCPU-minutes."]}}